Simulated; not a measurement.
{"formula": "C10H18O6Zn", "space_group": "P2_1/c", "property": "effective masses", "method": {"name": "r²SCAN+rVV10 without spin–orbit coupling or phonons, as the bare bands' conductivity masses, averaged over each edge's carriers at 300 K", "program": "The DFT code and BoltzTraP2 26.3.1"}, "notes": ["A carrier's mass is the harmonic mean over directions.", "The distance to the next band is the least at one k-point, among the states within 0.1 eV of the edge.", "A density-of-states mass gives the effective density of states at 300 K, and can lie under the conductivity mass where a band isn't parabolic.", "Values are capped at 50 mₑ. A heavier mass is only rough, and the interpolation's noise can make it far too light.", "Coordinates of k are in the reciprocal axes of the conventional cell.", "The remaining notes are on the crystal's structure and ground state.", "In a crystal of molecules, the gap in r²SCAN+rVV10 was typically 35 to 45% narrower than by G₀W₀ in our tests."], "caution": "Some of these results are doubtful; see the notes after them.", "structure": {"cell": {"a": 10.657, "b": 5.273, "c": 10.959, "beta": 105.7}, "sites": [["Zn", "2a", 0, 0, 0], ["H", "4e", 0.0664, 0.2147, 0.7304], ["H", "4e", 0.0899, 0.0388, 0.6235], ["H", "4e", 0.2572, 0.555, 0.8963], ["H", "4e", 0.2904, 0.1649, 0.2896], ["H", "4e", 0.3422, 0.6472, 0.2879], ["H", "4e", 0.3577, 0.0369, 0.6593], ["H", "4e", 0.4093, 0.1105, 0.4368], ["H", "4e", 0.4196, 0.0468, 0.0689], ["H", "4e", 0.4661, 0.7215, 0.212], ["C", "4e", 0.2393, 0.1728, 0.9474], ["C", "4e", 0.2689, 0.6791, 0.6067], ["C", "4e", 0.3053, 0.1259, 0.3904], ["C", "4e", 0.3152, 0.0169, 0.0434], ["C", "4e", 0.3662, 0.6562, 0.1972], ["O", "4e", 0.0643, 0.2106, 0.6408], ["O", "4e", 0.1164, 0.1576, 0.9021], ["O", "4e", 0.1498, 0.7321, 0.5927]], "relaxed_in": "r²SCAN+rVV10", "starting_structure": "a measured one from the Crystallography Open Database"}, "values": {"electron_mass_mₑ": 2.3, "electron_masses_by_direction_mₑ": {"along c": 0.82, "along b": 12, "normal to the bc plane": "over 50"}, "electron_density_of_states_mass_mₑ": 5.8, "effective_density_of_conduction_states_at_300_K_per_cm3": 3.5e+20, "conduction_bottom_at": "zone-boundary point k = (0.5, 0, 0)", "distance_to_the_next_conduction_band_eV": 0.0, "hole_mass_mₑ": 20, "hole_masses_by_direction_mₑ": {"at 3° from a": 8.6, "along b": "over 50", "at 3° from the normal to the ab plane": "over 50"}, "hole_density_of_states_mass_mₑ": 16, "effective_density_of_valence_states_at_300_K_per_cm3": 1.6e+21, "valence_top_at": "Γ", "distance_to_the_next_valence_band_eV": 0.0}, "ground_state": {"method": "r²SCAN+rVV10", "program": "dft", "energy_above_hull_meV_per_atom": 114, "magnetic_order": "none"}, "notes_on_the_results": {"notes": ["The conduction band comes within 0.02 eV of its bottom at Γ too.", "Electrons, whose edge lies at the zone-boundary point k = (0.5, 0, 0): 0.82 mₑ along c, 12.0 along b and 140 normal to the bc plane, with a harmonic mean of 2.30. Their band comes within 0.02 eV of that edge at Γ, where the gap counts as direct. Their density-of-states mass, with all bands and valleys, is 5.81 mₑ. At the edge's own wavevector, the next band lies 0.01 eV higher. Among the states within 0.1 eV of the edge, that vertical distance falls to zero.", "Holes, whose edge lies at Γ: 8.63 mₑ at 3° from a, 60 along b and 65 at 3° from the normal to the ab plane, with a harmonic mean of 20.3. Their density-of-states mass, with all bands and valleys, is 15.8 mₑ. At the edge's own wavevector, the next band lies 0.05 eV lower. Among the states within 0.1 eV of the edge, that vertical distance falls to zero.", "HSE06 puts the valence top at zone-boundary point k = (0.5, 0.5, 0), so the holes' masses may differ from these."], "on_the_method": {"known_error": "We have no test on crystals of molecules or on bands as narrow as its holes', whose masses depend strongly on the functional, and whose real carriers often hop as small polarons."}}, "run_times": {"this_property": ["r²SCAN+rVV10 single point with band energies, 5 runs (70 atoms, 24 k-points): from 15 s (bands at 28 k-points) to 92 s (bands at 320 k-points) on 16 vCPUs (Intel Xeon), summing to 5.0 min.", "BoltzTraP2, band interpolation and Boltzmann transport (70 atoms, 10 bands, 448 irreducible k-points): 4 s on 4 vCPUs (AMD EPYC).", "Together these used 80 vCPU-minutes."]}}